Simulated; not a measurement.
{"formula": "La2B3C2", "space_group": "P2/m", "property": "electric field gradients and quadrupole couplings", "method": {"name": "r²SCAN", "program": "dft", "known_error": "In our tests on 74 crystals, none a known magnet or with a U, 83 quadrupole couplings lay typically 10% from the measured ones, but small ones can be far off, and in four salts with nearly degenerate d orbitals Fe's Mössbauer splittings were mostly 1.6 to 3 times too large."}, "notes": ["The gradients are for atoms at rest. Vzz is the tensor's principal value of largest size. A coupling is the size of eQVzz/h, for the isotope's tabulated quadrupole moment Q (Stone, IAEA, INDC(NDS)-0833, 2021). A site's number counts its element's sites in the structure's order.", "The gradients are those of the magnetic state, whose order, uneven filling of the orbitals or slight distortion can give a site a gradient or an asymmetry that the structure's symmetry forbids. Where it makes a site's atoms differ, the largest is given. An NQR line leaves out the hyperfine field of that order, which would split it."], "caution": "Some of these results are doubtful; see the notes after them.", "structure": {"cell": {"a": 3.887, "b": 3.874, "c": 7.253, "beta": 107.03}, "sites": [["La", "2m", 0.3133, 0, 0.7343], ["B", "1b", 0, 0.5, 0], ["B", "2n", 0.3039, 0.5, 0.4174], ["C", "2n", 0.1545, 0.5, 0.2058]], "relaxed_in": "r²SCAN", "starting_structure": "a calculated one from the Alexandria database"}, "values": {"sites": {"La": {"Vzz_1e21_V_per_m2": 15.5, "asymmetry": 0.07, "isotope": "139La", "quadrupole_coupling_size_MHz": 77.1, "highest_NQR_line_MHz": 16.5}, "B1": {"Vzz_1e21_V_per_m2": -2.55, "asymmetry": 0.04, "Vzz_axis": "towards a neighbouring C", "isotope": "11B", "quadrupole_coupling_size_MHz": 2.5, "highest_NQR_line_MHz": 1.25}, "B2": {"Vzz_1e21_V_per_m2": -1.74, "asymmetry": 0.21, "Vzz_axis": "towards a neighbouring C", "isotope": "11B", "quadrupole_coupling_size_MHz": 1.71, "highest_NQR_line_MHz": 0.861}, "C": {"Vzz_1e21_V_per_m2": -1.71, "asymmetry": 0.18}}}, "ground_state": {"method": "r²SCAN", "program": "dft", "energy_above_hull_meV_per_atom": 35, "magnetic_order": "ferromagnetic"}, "notes_on_the_results": {"notes": ["By Löwdin's projections, B1's p orbital along the axis of Vzz holds 0.92 electrons, and the two across it 0.76 each on average; B2's p orbital along the axis of Vzz holds 0.90 electrons, and the two across it 0.79 each on average. These counts move charge from anions to cations, so they compare only between sites with like neighbours, and to about 0.03 electron. In our tests an imbalance of under 0.2 electron followed the gradient poorly.", "At La and C, a coarser mesh of k-points may change the gradient by up to a quarter, or by 0.04 × 10²¹ V/m² where it is small.", "The remaining notes are on the crystal's structure and ground state.", "DFT often gives a metal weak moments that the real one lacks, so this one's may not be real."]}, "run_times": {"this_property": ["r²SCAN single point with electric field gradients, 2 runs (7 atoms, spin-polarised): 66 s (1,820 k-points) and 1.8 min (3,744 k-points) on 16 vCPUs (Intel Xeon).", "r²SCAN single point (7 atoms, 880 k-points, spin-polarised): 36 s on 16 vCPUs (Intel Xeon).", "Together these used 55 vCPU-minutes."]}}